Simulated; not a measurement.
{"material": "amorphous Si₅₅B₂₃Al₂₂ oxide", "family": "silicate glasses and oxynitrides", "design": {"base": "Si", "second": "Al", "second_percent": 22, "third": "B", "third_percent": 23, "fourth": null, "fourth_percent": 0, "nitrogen": 0}, "nominal_atomic_percent": {"Al": 7.93, "B": 8.29, "O": 63.96, "Si": 19.82}, "method": "One cell of this glass, which learned potentials quenched from the melt and DFT then relaxed. One cell's values scatter about the glass's. Springs kept the hot anions from pairing. So fast a quench leaves more disorder than a real glass has, and the composition may really crystallise or unmix. VASP then calculated the cells in r²SCAN+rVV10 at one k-point, without spin. A cell counts as relaxed if no force is over 0.15 eV/Å. A learned potential proposes how the ions follow a strain or a field, and directions in which it slides are pinned. That can leave one cell's modulus a fifth too high. The moduli are Voigt's averages, an upper bound. Neighbours are counted within 1.32 times the cation's usual distance to its three nearest anions, and their means are over the cations. The mean bond length averages each kind of bond's median. The formation energy is from the elements' crystals and molecules, whose runs had their own cutoff and k-meshes, with no correction. The electrons' responses are plain r²SCAN's. The spectrum is of independent electrons on a finer mesh, with the empty bands raised by HSE06's shift. Tauc's line is fitted where α is 30,000 to 200,000 per cm, and no gap is given where it ends well below the cells' lowest transitions. The index is at 633 nm, from ε∞ in a finite field, with that spectrum's dispersion.", "check_against_measurements": {"summary": "Against measurements on dense films and bulk glasses of oxides and oxynitrides, this method's mean error, and its root-mean-square error in a change, were: density 1% low and 5% (45 cases); Young's modulus 18% low and 21% (29 cases); index 1% high and 3% (34 cases); dielectric constant κ 3% low and 37% (76 cases); Tauc gap 13% low and 23% (31 cases, and 1 with no value). Over amorphous materials of all sorts, they were 1% high and 2% for 50 bond lengths, and 1% high and 13% for 53 coordination numbers. No formation energy or thermal conductivity was compared.", "properties": {"density": {"bar": "met", "least_change_taken_as_resolved": "12%"}, "Young's modulus": {"bar": "missed, with an error in a change of 21% (23% among films), against a bar of 11% and 64% for predicting no change", "least_change_taken_as_resolved": "26%"}, "refractive index": {"bar": "missed, with an error in a change of 4.1% among films, against a bar of 3.5% and 19% for predicting no change", "least_change_taken_as_resolved": "7%"}, "dielectric constant κ": {"bar": "missed, with an error in a change of 37% (45% among films), against a bar of 15% and 90% for predicting no change", "least_change_taken_as_resolved": "57%"}, "Tauc gap": {"bar": "missed, with an error in a change of 23%, against a bar of 9% and 39% for predicting no change", "least_change_taken_as_resolved": "26%"}, "mean bond length": {"bar": "missed, with an error in a change of 2.7% among films, against a bar of 2% and 22% for predicting no change", "least_change_taken_as_resolved": "4%"}, "mean coordination number": {"bar": "missed, with an error in a change of 13% (15% among films), against a bar of 10% and 69% for predicting no change", "least_change_taken_as_resolved": "17%"}}}, "atoms_in_the_cell": {"Al": 8, "B": 8, "O": 62, "Si": 19}, "density_g_per_cm3": 2.352, "youngs_modulus_gpa": 60.139, "mean_coordination": 3.829, "mean_bond_length_angstrom": 1.618, "formation_energy_ev_per_atom": -2.908, "static_dielectric_constant": 4.621, "refractive_index": 1.513, "tauc_gap_ev": 7.036, "bulk_modulus_gpa": 34.789, "shear_modulus_gpa": 24.812, "electronic_dielectric_constant": 2.264, "hse06_gap_between_levels_at_gamma_ev": 6.064, "failures": [], "structure_from_the_learned_potential": {"cubic_cell_side_angstrom": 10.906, "positions_angstrom": {"Al": [[7.392, 10.126, 2.499], [7.051, 1.067, 6.912], [3.342, 5.266, 10.151], [8.504, 10.288, 8.748], [3.33, 2.883, 8.914], [9.092, 5.817, 2.028], [9.482, 7.276, 9.981], [5.45, 2.514, 5.167]], "B": [[0.573, 2.35, 9.862], [4.135, 7.119, 3.226], [8.514, 1.223, 4.399], [1.02, 1.037, 0.712], [2.951, 1.022, 2.18], [8.723, 3.746, 3.873], [7.969, 4.769, 10.562], [7.469, 8.686, 0.088]], "O": [[10.605, 6.644, 2.047], [1.313, 2.562, 5.246], [10.636, 8.333, 0.102], [7.917, 9.62, 0.915], [2.303, 3.984, 3.261], [9.029, 2.44, 4.194], [1.164, 10.618, 0.341], [2.716, 0.433, 5.673], [3.99, 1.839, 2.437], [4.581, 4.449, 1.725], [6.631, 6.99, 5.245], [2.335, 5.025, 0.646], [0.067, 1.823, 0.118], [4.052, 8.757, 0.987], [6.056, 0.221, 2.268], [9.133, 9.591, 7.324], [1.293, 9.031, 9.132], [4.445, 6.067, 6.62], [4.247, 6.708, 10.174], [6.026, 7.916, 7.598], [6.07, 2.429, 0.945], [9.948, 9.393, 4.876], [1.905, 2.425, 9.71], [8.134, 4.533, 4.872], [8.178, 8.516, 9.759], [5.03, 9.224, 9.61], [3.775, 8.409, 3.564], [6.743, 10.474, 8.041], [1.856, 1.592, 1.605], [8.361, 3.732, 9.79], [5.373, 0.914, 5.99], [6.206, 2.49, 3.63], [4.437, 3.734, 10.143], [2.187, 6.899, 7.768], [2.981, 10.629, 2.53], [6.949, 5.416, 7.177], [9.964, 10.545, 9.666], [8.796, 0.257, 3.304], [0.582, 8.569, 6.689], [0.561, 0.402, 3.913], [2.154, 4.976, 5.858], [3.124, 6.288, 2.885], [10.629, 2.713, 8.865], [0.201, 0.306, 6.443], [7.994, 0.705, 5.494], [3.913, 3.226, 5.263], [9.055, 4.22, 2.668], [8.971, 3.74, 7.264], [5.411, 6.751, 3.076], [6.431, 7.828, 0.334], [1.715, 8.362, 1.904], [7.96, 6.749, 2.844], [3.004, 4.632, 8.418], [6.941, 8.973, 3.647], [8.862, 5.834, 0.049], [4.251, 9.927, 7.264], [6.718, 4.844, 0.176], [10.315, 9.38, 2.345], [10.565, 6.991, 8.683], [3.81, 1.628, 7.878], [8.268, 1.418, 8.312], [6.668, 2.92, 6.435]], "Si": [[2.435, 3.694, 4.858], [10.217, 10.318, 3.616], [9.059, 2.843, 8.604], [6.785, 7.397, 3.681], [5.512, 9.355, 8.093], [5.984, 6.623, 6.64], [7.708, 4.209, 6.397], [2.952, 5.654, 7.088], [0.304, 9.745, 10.196], [5.477, 3.85, 0.529], [0.904, 7.832, 8.074], [5.61, 1.718, 2.348], [4.902, 8.062, 10.732], [3.117, 9.077, 2.245], [10.39, 9.718, 6.393], [3.947, 0.513, 6.721], [1.206, 0.952, 5.335], [0.172, 8.103, 1.718], [3.035, 4.878, 2.104]]}}, "structure_relaxed_by_dft": {"cubic_cell_side_angstrom": 10.888, "positions_angstrom": {"Al": [[7.387, 10.112, 2.5], [7.036, 1.055, 6.899], [3.328, 5.253, 10.122], [8.485, 10.271, 8.737], [3.339, 2.873, 8.889], [9.075, 5.809, 2.01], [9.479, 7.265, 9.958], [5.438, 2.508, 5.16]], "B": [[0.582, 2.357, 9.847], [4.117, 7.101, 3.237], [8.501, 1.228, 4.39], [1.02, 1.051, 0.724], [2.947, 1.025, 2.207], [8.689, 3.739, 3.852], [7.959, 4.763, 10.536], [7.462, 8.662, 0.087]], "O": [[10.593, 6.626, 2.048], [1.31, 2.56, 5.253], [10.625, 8.319, 0.097], [7.906, 9.591, 0.922], [2.285, 3.968, 3.251], [9.029, 2.44, 4.181], [1.17, 10.617, 0.337], [2.705, 0.422, 5.653], [3.994, 1.838, 2.465], [4.561, 4.446, 1.715], [6.638, 6.979, 5.245], [2.313, 5.012, 0.631], [0.07, 1.842, 0.129], [4.072, 8.75, 1.022], [6.043, 0.212, 2.252], [9.117, 9.56, 7.321], [1.293, 9.03, 9.107], [4.444, 6.055, 6.589], [4.221, 6.702, 10.171], [6.013, 7.892, 7.608], [6.061, 2.429, 0.95], [9.92, 9.381, 4.86], [1.916, 2.428, 9.693], [8.091, 4.517, 4.855], [8.174, 8.499, 9.736], [5.01, 9.219, 9.608], [3.748, 8.388, 3.594], [6.723, 10.454, 8.033], [1.859, 1.603, 1.622], [8.35, 3.729, 9.764], [5.365, 0.901, 5.963], [6.221, 2.477, 3.634], [4.434, 3.726, 10.119], [2.205, 6.896, 7.764], [2.966, 10.616, 2.567], [6.937, 5.401, 7.179], [9.939, 10.539, 9.66], [8.775, 0.259, 3.285], [0.594, 8.556, 6.658], [0.552, 0.408, 3.906], [2.141, 4.987, 5.836], [3.11, 6.27, 2.88], [10.621, 2.713, 8.845], [0.186, 0.307, 6.435], [7.988, 0.709, 5.487], [3.906, 3.229, 5.245], [9.007, 4.213, 2.64], [8.965, 3.73, 7.239], [5.399, 6.742, 3.089], [6.422, 7.801, 0.321], [1.724, 8.35, 1.888], [7.947, 6.756, 2.819], [3.016, 4.619, 8.389], [6.935, 8.968, 3.657], [8.847, 5.835, 0.043], [4.239, 9.888, 7.238], [6.705, 4.839, 0.167], [10.306, 9.361, 2.336], [10.555, 6.983, 8.655], [3.814, 1.609, 7.857], [8.253, 1.41, 8.294], [6.647, 2.907, 6.436]], "Si": [[2.422, 3.695, 4.85], [10.194, 10.304, 3.599], [9.05, 2.835, 8.583], [6.78, 7.389, 3.681], [5.495, 9.335, 8.088], [5.981, 6.61, 6.635], [7.69, 4.196, 6.388], [2.951, 5.65, 7.067], [0.305, 9.74, 10.178], [5.467, 3.849, 0.526], [0.914, 7.824, 8.049], [5.613, 1.712, 2.352], [4.889, 8.05, 10.727], [3.116, 9.068, 2.267], [10.365, 9.695, 6.379], [3.941, 0.495, 6.695], [1.195, 0.95, 5.33], [0.181, 8.084, 1.711], [3.009, 4.865, 2.092]]}}, "run_times": ["melt and quench on the learned potential PET-MAD-S 1.6 (with VASP's single points, to correct its pressure), 6 runs (97 to 100 atoms): 4,349 to 8,444 s each on 4 vCPUs (AMD EPYC).", "r²SCAN+rVV10 relaxation in VASP, 6 runs (97 to 100 atoms): 252 to 565 s each on 16 vCPUs (AMD EPYC, Intel Xeon).", "r²SCAN response to a field in VASP, 4 runs (97 to 100 atoms): 727 to 1,566 s each on 16 vCPUs (AMD EPYC, Intel Xeon).", "r²SCAN response to a field in VASP (again, by damped steps, as the Born charges had missed their sum rule), 3 runs (100 atoms): 1,271 to 2,083 s each on 16 vCPUs (AMD EPYC, Intel Xeon).", "r²SCAN+rVV10 force constants in VASP, 4 runs (97 to 100 atoms): 395 to 726 s each on 16 vCPUs (AMD EPYC, Intel Xeon).", "r²SCAN+rVV10 elastic constants in VASP, 6 runs (97 to 100 atoms): 654 to 1,233 s each on 16 vCPUs (AMD EPYC).", "HSE06 levels in VASP, 4 runs (97 to 100 atoms): 77 to 182 s each on 16 vCPUs (AMD EPYC, Intel Xeon).", "r²SCAN optical spectrum in VASP, 4 runs (97 to 100 atoms): 360 to 509 s each on 16 vCPUs (AMD EPYC, Intel Xeon)."]}